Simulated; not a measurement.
{"formula": "BaBi2O4", "space_group": "C2/m", "property": "point defect", "of": {"defect": "Cl on O's site", "site": ["O", "4i", 0.3367, 0, 0.5785]}, "method": {"name": "HSE06 supercell at one k-point, with the atoms held where r²SCAN+rVV10 left them after a search in PBEsol, and corrected for its size", "program": "VASP 6.6.1, with our DFT code for the band gap and the permittivities, and pydefect 0.10.1 for the correction", "known_error": "Twenty donors' levels were 0.13 eV from measured ones on average, but the eight deeper than 0.1 eV were 0.3 off and the worst 1.2."}, "notes": ["Only the nearest neighbours are listed, so longer bonds may be left out.", "A shallow level's depth isn't the hybrid's own, since the model takes its mass and permittivity from the study in r²SCAN. In such a compound of Bi, HSE06's gap may be too wide as well as too narrow, and the levels' depths err with it.", "The remaining notes are on the crystal's structure and ground state.", "Without spin–orbit coupling, a wide gap in r²SCAN+rVV10 of an oxide of Bi is typically within about 10% of the measured edge of absorption.", "With spin–orbit coupling a gap in r²SCAN+rVV10 is usually too narrow, so it needn't be nearer the real one than the gap without."], "caution": "Some of these results are doubtful; see the notes after them.", "values": {"host_band_gap_eV": 3.72, "stable_charges": [1, 0], "further_charges_may_be_stable": true, "transition_levels": [{"charges": "+1/0", "above_valence_band_eV": 3.69, "below_conduction_band_eV": 0.03, "kind": "shallow donor"}]}, "structure": {"cell": {"a": 19.614, "b": 4.425, "c": 6.076, "beta": 91.65}, "sites": [["Ba", "4i", 0.232, 0, 0.2672], ["Bi", "4i", 0.0993, 0, 0.8142], ["Bi", "4i", 0.4296, 0, 0.736], ["O", "4i", 0.0843, 0, 0.165], ["O", "4i", 0.2022, 0, 0.8403], ["O", "4i", 0.3367, 0, 0.5785], ["O", "4i", 0.4033, 0, 0.0739]], "relaxed_in": "r²SCAN+rVV10", "starting_structure": "a calculated one, made by putting other elements into a structure from the Materials Project or the Crystallography Open Database and relaxing it with the learned potential PET-OMat"}, "ground_state": {"method": "r²SCAN+rVV10", "program": "our DFT code", "energy_above_hull_meV_per_atom": 0, "magnetic_order": "none"}, "notes_on_the_results": {"notes": ["Charges from +1 to −1 were calculated, in a supercell of 56 atoms whose images lie 10.7 Å apart. There, at one mean-value k-point, away from Γ, VASP relaxed eleven defect structures with PBEsol, and then, with r²SCAN+rVV10, the best at each charge that the defect held. A relaxation stops, often at its first step in the second functional, once it is predicted to gain under 4 meV more in the first or 8 meV in the second, and that gain is counted. One that runs out of steps may have up to 50 meV left. The size correction (after Kumagai and Oba) uses a static permittivity of 9 to 38 by axis. Of three sites it is on the one that is lowest at a charge of +1, by 0.79 and 0.89 eV in PBEsol. Its other charges were started only there, and on another site its levels may differ. Of the four sites that O has, only three were calculated.", "VASP then ran HSE06 on two of the defect's structures and on the perfect cell, with the atoms held. Those are the states that were stable in r²SCAN or might become so, and the hybrid hasn't tested any other charge. The valence-band top is the perfect cell's highest level, moved by r²SCAN's step from its k-point to the true top, and the gap of 3.7 eV is HSE06's by our DFT code. These values leave out spin–orbit coupling, which narrows the ground state's gap by 0.16 eV.", "As the Fermi level rises through the gap, the defect's charge goes from +1 to 0. (+1/0) is shallow: no deeper state of its electron was found, and a hydrogen-like model with a calculated band mass of 0.47 free-electron masses binds it by roughly 0.025 eV. No negative state was found to be stable in the gap.", "Counting from the valence-band top, the study from r²SCAN+rVV10's energies, in the same gap, has (+1/0) shallow, about 0.025 eV from the conduction-band bottom by a hydrogen-like model.", "At a charge of +1, it has 3 Bi at 2.68 to 3.23 Å, 3 Ba at 3.00 to 3.14 Å and 3 O at 3.08 to 3.27 Å, where O had 1 Bi at 2.03 Å, 3 Ba at 2.76 Å and 2 O at 3.10 to 3.44 Å, and lies 0.4 Å off the site.", "In HSE06 some of the charge is in a band at a charge of 0, so that state is left out.", "At a charge of −1 the extra electrons spread widely from each of the search's usual starting structures that settled in PBEsol, whose conduction band lies too low. So three distorted starting structures were relaxed again at a k-point where that band lies 0.36 eV higher. The lowest structure that kept those electrons localised gave no such state back at the usual k-point, with its atoms held. A DX centre isn't ruled out.", "These further numbers aren't settled. A state at a charge of 0 isn't counted, since some of the charge is in a band. If it is counted, then by HSE06's own states, at +1 and 0, (+1/0) lies 0.24 eV below the conduction-band bottom. The energy of so spread an electron depends on the cell. At its one k-point, the perfect crystal's lowest empty level lies 0.01 eV above the conduction-band bottom, and the electron gains up to 0.12 eV by exchange with itself.", "The remaining notes are on the crystal's structure and ground state.", "The crystal's relaxation moved far from the starting structure."]}, "run_times": {"this_property": ["Our DFT code, r²SCAN single point (14 atoms, 36 k-points): 8 s on 4 vCPUs (AMD EPYC 9R45).", "Our DFT code, r²SCAN single point (14 atoms, 144 k-points): 12 s on 16 vCPUs (AMD EPYC).", "Our DFT code, r²SCAN single point with band energies, 4 runs (14 atoms): from 13 s (100 k-points, bands at 4 k-points) to 29 s (36 k-points, bands at 90 k-points) on 4 vCPUs (Intel Xeon), summing to 86 s.", "Our DFT code, HSE06 single point with band energies (14 atoms, 25 k-points, bands at 6 k-points): 93 s on 16 vCPUs (AMD EPYC).", "Our DFT code, r²SCAN DFPT Γ-point phonons, permittivity and Born charges with their ground state (14 atoms, 36 k-points, further k-points of its own for the field's response): 1.7 min on 4 vCPUs (Intel Xeon 6975P-C).", "pydefect, finite-size charge corrections, 12 runs: 2 to 3 s each on 4 vCPUs (AMD EPYC), summing to 27 s.", "Its runs, timed or not, include those on the perfect crystal, and the semilocal search for the defect's structures."]}}